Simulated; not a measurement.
{"formula": "Li2Ga2Se3S", "space_group": "C2", "property": "spin–orbit splittings at the band edges", "method": {"name": "r²SCAN with spin–orbit coupling", "program": "dft", "known_error": "In our tests on 11 semiconductors with no atom heavier than tellurium, r²SCAN's split-off energies were typically 5% under the measured ones (in Carrier and Wei, arXiv:cond-mat/0403409), while its gaps are usually too narrow, and its spin splittings have had only one test against measurement (Sakano et al., arXiv:1205.3005)."}, "notes": ["The bands, and so the gap, were made self-consistent with spin–orbit coupling, with no atom moved.", "The remaining notes are on the crystal's structure and ground state.", "The gap in r²SCAN is typically 20 to 30% too narrow, by our tests."], "structure": {"cell": {"a": 12.082, "b": 5.83, "c": 5.766, "beta": 117.82}, "sites": [["Li", "4c", 0.1182, 0, 0.8566], ["Ga", "4c", 0.1234, 0.5169, 0.3788], ["Se", "2a", 0, 0.283, 0], ["Se", "4c", 0.2501, 0.2641, 0.7355], ["S", "2b", 0, 0.7338, 0.5]], "relaxed_in": "r²SCAN", "starting_structure": "a calculated one from the Open Quantum Materials Database"}, "values": {"r²SCAN_gap_without_the_coupling_eV": 2.89, "r²SCAN_gap_with_the_coupling_eV": 2.83, "valence_top_at": "Γ", "conduction_bottom_at": "Γ", "valence_split_off_energy_eV": 0.33, "valence_spin_splitting_meV": 4, "valence_spin_splitting_coefficient_α_eV_Å": 0.14, "conduction_spin_splitting_meV": 0, "conduction_spin_splitting_coefficient_α_eV_Å": 0.09}, "ground_state": {"method": "r²SCAN", "program": "dft", "energy_above_hull_meV_per_atom": 3, "magnetic_order": "none"}, "notes_on_the_results": {"notes": ["Without the coupling, the valence edge at Γ has three levels within 221 meV. With it, the second pair of levels there lies 165 meV lower than the first, and the third 449 meV lower. That fits one threefold level which the crystal field has split, with a split-off energy of 330 meV, though the levels' orbitals weren't examined.", "Without the coupling, the conduction edge isn't a threefold level that lies clear of the other bands, so it gets no split-off energy.", "Spins at the valence edge: the band's two branches lie 4.1 meV apart. The edge lies 0.014 Å⁻¹ from Γ, where time reversal makes them meet, and under 1 meV higher than the band there. Near Γ they part by 2αk, with a linear coefficient α of 0.14 eV Å along [0 1 0], 0.12 roughly along [1 0 3], and next to nothing at right angles to both. The spins turn the opposite way to k as k goes round the point, in Dresselhaus's pattern. Their component along any one axis makes up at most 61% of their squared length, with each direction of k weighted by its splitting squared. Rashba's pattern makes up 12% of the spins' squared length, with the same weights.", "Spins at the conduction edge: the band's two branches lie within 1 meV of each other. Near Γ they part by 2αk, with a linear coefficient α of 0.09 eV Å along [3 0 2], 0.07 roughly along [0 0 1], and next to nothing at right angles to both. The spins circle round the point at right angles to k, in Rashba's pattern. Their component along any one axis makes up at most 64% of their squared length, with each direction of k weighted by its splitting squared. Rashba's pattern makes up 98% of the spins' squared length, with the same weights."]}, "run_times": {"this_property": ["r²SCAN+SOC single point with band energies (8 atoms, 60 k-points, with a search for the band edges over many further k-points): 25 s on 16 vCPUs (Intel Xeon)."]}}